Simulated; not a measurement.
{"formula": "Sr2In2O5", "space_group": "Ima2", "property": "refractive index and optical absorption", "method": {"name": "r²SCAN by independent particles, moved to HSE06's gap, without excitons, local fields, phonons or spin–orbit coupling", "program": "dft", "known_error": "In our tests on 54 crystals with direct gaps over 1.2 eV, it missed the refractive index measured below the gap by 3% on average, while Abbe numbers were about a quarter too high, and absorption near the edge was often only half the measured."}, "notes": ["The onsets share the error of HSE06's gap. In our tests on 31 oxides and halides of Zn, Cd, Ga, In, Ge, Sn or Sb, HSE06's gap was nearly always narrower than the measured one, by 0.55 eV on average.", "The remaining notes are on the crystal's structure and ground state.", "The gap of an oxide of Zn, Cd, In or tetravalent Sn in r²SCAN is often half the real one."], "values": {"refractive_index_at_long_wavelengths": 1.91, "electronic_permittivity": 3.64, "refractive_index_at_589_nm": 1.96, "refractive_index_at_589_nm_by_polarisation": {"along a": 1.99, "along b": 1.95, "along c": 1.95}, "birefringence_at_long_wavelengths": 0.035, "birefringence_at_589_nm": 0.042, "abbe_number": null, "onset_of_direct_absorption_at_1_per_μm_eV": 3.38, "onset_above_band_gap_eV": 1.08, "onset_of_direct_absorption_at_10_per_μm_eV": 3.98, "direct_absorption_at_589_nm_per_μm": 0, "efficiency_of_an_ideal_solar_cell_0.5_μm_thick_by_direct_absorption_percent": 1.2}, "structure": {"cell": {"a": 15.86, "b": 6.066, "c": 5.836}, "sites": [["Sr", "8c", 0.107, 0.0251, 0], ["In", "4a", 0, 0, 0.4864], ["In", "4b", 0.25, 0.5634, 0.028], ["O", "4b", 0.25, 0.6177, 0.3858], ["O", "8c", 0.0162, 0.7441, 0.2403], ["O", "8c", 0.1385, 0.0781, 0.4435]], "relaxed_in": "r²SCAN", "starting_structure": "a measured one from the Crystallography Open Database"}, "ground_state": {"method": "r²SCAN", "program": "dft", "energy_above_hull_meV_per_atom": 47, "magnetic_order": "none"}, "notes_on_the_results": {"notes": ["Every transition is moved up by 0.84 eV, which makes the least direct gap 2.30 eV, as in HSE06. That is also its band gap.", "The transition across r²SCAN's least direct gap, at Γ, is forbidden or nearly so: its Kane energy 2|p|²/m is under 0.01 eV. The first transition at that point whose mean Kane energy is 1 eV or more lies 1.01 eV higher.", "Direct absorption that is under 1 per μm, but can still matter in a thick piece, begins at the least direct gap of 2.30 eV.", "Some polarisation reaches 1 per μm at 3.32 eV, and at 3.54 eV all of them do, a spread of 0.21 eV. By axis, it is first reached at 3.54 eV along a, 3.51 eV along b and 3.32 eV along c.", "Up to 9 eV, the mean ε₂, smoothed, has a peak of 3.9 at 8.2 eV.", "The mean index rises by 0.0467 from 656 to 486 nm, for an Abbe number of 20.7, which doesn't count, since the crystal absorbs at or near those wavelengths.", "Sunlight (AM1.5G) offers 8.9 mA/cm² above the band gap of 2.30 eV, of which a film 500 nm thick on a mirror, with no reflection at its front, absorbs 0.7. With only the radiative loss of a perfect absorber with that gap, a film's efficiency would be 1.2%."]}, "run_times": {"this_property": ["HSE06 single point (18 atoms, 64 k-points): 1.9 min on 16 vCPUs (Intel Xeon).", "r²SCAN single point with independent-particle optics, 2 runs (18 atoms, 64 k-points): 47 s (1 k-point for the optics, 44 empty bands) and 9.3 min (79 empty bands) on 4 vCPUs (Intel Xeon).", "Together these used 71 vCPU-minutes."]}}